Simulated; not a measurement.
{"formula": "VO2F", "space_group": "Pbcm", "property": "effective masses", "method": {"name": "r²SCAN+rVV10 without spin–orbit coupling or phonons, as the bare bands' conductivity masses, averaged over each edge's carriers at 300 K", "program": "The DFT code and BoltzTraP2 26.3.1"}, "notes": ["A carrier's mass is the harmonic mean over directions.", "The distance to the next band is the least at one k-point, among the states within 0.1 eV of the edge.", "Values are capped at 50 mₑ. A heavier mass is only rough, and the interpolation's noise can make it far too light.", "Coordinates of k are in the reciprocal axes of the conventional cell.", "The remaining notes are on the crystal's structure and ground state.", "In our tests on thirteen oxides of pentavalent V, the gap in r²SCAN was from 13% narrower than the measured one to 30% wider, and more often wider."], "caution": "Some of these results are doubtful; see the notes after them.", "values": {"electron_mass_mₑ": 7.0, "electron_masses_by_direction_mₑ": {"along c": 3.3, "along b": 9.3, "along a": "over 50"}, "electron_density_of_states_mass_mₑ": 9.8, "effective_density_of_conduction_states_at_300_K_per_cm3": 7.7e+20, "conduction_bottom_at": "zone-boundary point k = (0.5, 0, 0)", "distance_to_the_next_conduction_band_eV": 0.06, "hole_mass_mₑ": 3.1, "hole_masses_by_direction_mₑ": {"along b": 1.4, "along a": 7.2, "along c": 8.3}, "hole_density_of_states_mass_mₑ": 3.6, "effective_density_of_valence_states_at_300_K_per_cm3": 1.7e+20, "valence_top_at": "Γ", "distance_to_the_next_valence_band_eV": 0.05}, "structure": {"cell": {"a": 6.943, "b": 5.469, "c": 5.892}, "sites": [["V", "4d", 0.2293, 0.0906, 0.25], ["O", "4c", 0.2892, 0.25, 0], ["O", "4d", 0.0086, 0.0244, 0.25], ["F", "4d", 0.3527, 0.8144, 0.25]], "relaxed_in": "r²SCAN+rVV10", "starting_structure": "a calculated one from the Alexandria database"}, "ground_state": {"method": "r²SCAN+rVV10", "program": "dft", "energy_above_hull_meV_per_atom": 44, "magnetic_order": "none"}, "notes_on_the_results": {"notes": ["The conduction band comes within 0.02 eV of its bottom at Γ too.", "Electrons, whose edge lies at the zone-boundary point k = (0.5, 0, 0): 3.29 mₑ along c, 9.28 along b and 73 along a, with a harmonic mean of 7.05. Their band comes within 0.02 eV of that edge at Γ, where the gap counts as direct. Their density-of-states mass, with all bands and valleys, is 9.81 mₑ. At the edge's own wavevector, the next band lies 0.32 eV higher. Among the states within 0.1 eV of the edge, that vertical distance falls to about 0.06 eV.", "The remaining notes are on the crystal's structure and ground state.", "The crystal's relaxation began in space group P2_1/c with 16 atoms in the primitive cell, and ended within 0.03 Å of the higher symmetry of space group Pbcm.", "Another structure of this formula, one from the Materials Project in space group Cc, lies 43 meV per atom below the crystal."], "on_the_method": {"known_error": "We have no test on bands as narrow as its electrons' and holes', whose masses depend strongly on the functional, and whose real carriers often hop as small polarons."}}, "run_times": {"this_property": ["r²SCAN+rVV10 single point with band energies, 5 runs (16 atoms, 48 k-points): from 6 s (bands at 54 k-points) to 21 s (bands at 320 k-points) on 16 vCPUs (Intel Xeon), summing to 65 s.", "r²SCAN+rVV10 single point with band energies (16 atoms, 48 k-points, bands at 1 k-point): 15 s on 4 vCPUs (Intel Xeon).", "BoltzTraP2, band interpolation and Boltzmann transport (16 atoms, 10 bands, 506 irreducible k-points): 7 s on 4 vCPUs (AMD EPYC).", "Together these used 19 vCPU-minutes."]}}